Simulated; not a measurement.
{"formula": "Ti2ZnGa", "space_group": "P4/mmm", "property": "magnetic moments under pressure", "method": {"name": "r²SCAN, from cells of slightly less and more volume with the shape and atoms relaxed, at 0 K", "program": "dft", "known_error": "In our tests of r²SCAN on three strongly magnetic metals, the net moment's fall with pressure was within 12% of the measured one in two of them, but three times too small in YFe₂, and in 29 crystals whose d ln m/d ln V was 1 or more, another meta-GGA found no magnetic order in half, and typically differed by a factor of two in the rest."}, "notes": ["The remaining notes are on the crystal's structure and ground state.", "r²SCAN can give a metal moments that are too large, or that the real one lacks, and can choose the wrong order."], "caution": "The crystal's structure or ground state is in some doubt; see the notes after the results.", "values": {"log_moment_slope_with_log_volume": 0.83, "hydrostatic_bulk_modulus_GPa": 117}, "structure": {"cell": {"a": 2.78, "c": 8.037}, "sites": [["Ti", "2g", 0, 0, 0.2473], ["Zn", "1c", 0.5, 0.5, 0], ["Ga", "1d", 0.5, 0.5, 0.5]], "relaxed_in": "r²SCAN", "starting_structure": "a calculated one from the Alexandria database"}, "ground_state": {"method": "r²SCAN", "program": "dft", "energy_above_hull_meV_per_atom": 37, "magnetic_order": "antiferromagnetic"}, "notes_on_the_results": {"notes": ["With 2% less and more volume (steps of 0.02 in ln V), and the shape and atoms relaxed, in the same magnetic order, the pressure changes by +2.45 and −2.24 GPa, which is a bulk modulus of 117 GPa. Each 1% of volume changes a by 0.33% and c by 0.34%.", "The integral of the spin density's size, which is 0.56 μB per atom, changes by −1.63% when squeezed and by +1.70% when stretched, so d ln m/d ln V is 0.83.", "The remaining notes are on the crystal's structure and ground state.", "Another structure of this formula, one from OQMD in space group P4/mmm too but with its atoms arranged differently, lies 26 meV per atom below the crystal."]}, "run_times": {"this_property": ["r²SCAN relaxation in a fixed cell, 7 runs (4 atoms, 3,380 k-points, spin-polarised): from 12 s (2 steps) to 45 s (3 steps) on 16 vCPUs, summing to 3.9 min."]}}